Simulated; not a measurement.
{"material": "amorphous Al₄₇Hf₃₇Si₁₆ oxide", "family": "amorphous high-κ oxides", "design": {"base": "Al", "second": "Hf", "second_percent": 37, "third": "Si", "third_percent": 16, "fourth": null, "fourth_percent": 0, "nitrogen": 0}, "nominal_atomic_percent": {"Al": 17.0, "Hf": 13.38, "O": 63.83, "Si": 5.79}, "method": "One cell of this glass, which learned potentials quenched from the melt and DFT then relaxed. One cell's values scatter about the glass's. Springs kept the hot anions from pairing. So fast a quench leaves more disorder than a real glass has, and the composition may really crystallise or unmix. VASP then calculated the cells in r²SCAN+rVV10 at one k-point, without spin. A cell counts as relaxed if no force is over 0.15 eV/Å. A learned potential proposes how the ions follow a strain or a field, and directions in which it slides are pinned. That can leave one cell's modulus a fifth too high. The moduli are Voigt's averages, an upper bound. Neighbours are counted within 1.32 times the cation's usual distance to its three nearest anions, and their means are over the cations. The mean bond length averages each kind of bond's median. The formation energy is from the elements' crystals and molecules, whose runs had their own cutoff and k-meshes, with no correction. The electrons' responses are plain r²SCAN's. The spectrum is of independent electrons on a finer mesh, with the empty bands raised by HSE06's shift. Tauc's line is fitted where α is 30,000 to 200,000 per cm, and no gap is given where it ends well below the cells' lowest transitions. The index is at 633 nm, from ε∞ in a finite field, with that spectrum's dispersion.", "check_against_measurements": {"summary": "Against measurements on dense films and bulk glasses of oxides and oxynitrides, this method's mean error, and its root-mean-square error in a change, were: density 1% low and 5% (45 cases); Young's modulus 18% low and 21% (29 cases); index 1% high and 3% (34 cases); dielectric constant κ 3% low and 37% (76 cases); Tauc gap 13% low and 23% (31 cases, and 1 with no value). Over amorphous materials of all sorts, they were 1% high and 2% for 50 bond lengths, and 1% high and 13% for 53 coordination numbers. No formation energy or thermal conductivity was compared.", "properties": {"density": {"bar": "met", "least_change_taken_as_resolved": "12%"}, "Young's modulus": {"bar": "missed, with an error in a change of 21% (23% among films), against a bar of 11% and 64% for predicting no change", "least_change_taken_as_resolved": "26%"}, "refractive index": {"bar": "missed, with an error in a change of 4.1% among films, against a bar of 3.5% and 19% for predicting no change", "least_change_taken_as_resolved": "7%"}, "dielectric constant κ": {"bar": "missed, with an error in a change of 37% (45% among films), against a bar of 15% and 90% for predicting no change", "least_change_taken_as_resolved": "57%"}, "Tauc gap": {"bar": "missed, with an error in a change of 23%, against a bar of 9% and 39% for predicting no change", "least_change_taken_as_resolved": "26%"}, "mean bond length": {"bar": "missed, with an error in a change of 2.7% among films, against a bar of 2% and 22% for predicting no change", "least_change_taken_as_resolved": "4%"}, "mean coordination number": {"bar": "missed, with an error in a change of 13% (15% among films), against a bar of 10% and 69% for predicting no change", "least_change_taken_as_resolved": "17%"}}}, "atoms_in_the_cell": {"Al": 16, "Hf": 13, "O": 62, "Si": 6}, "density_g_per_cm3": 5.633, "youngs_modulus_gpa": 129.958, "mean_coordination": 5.171, "mean_bond_length_angstrom": 1.928, "formation_energy_ev_per_atom": -3.356, "static_dielectric_constant": 12.171, "refractive_index": 1.816, "tauc_gap_ev": 6.164, "bulk_modulus_gpa": 120.878, "shear_modulus_gpa": 49.196, "electronic_dielectric_constant": 3.229, "hse06_gap_between_levels_at_gamma_ev": 5.82, "failures": [], "structure_from_the_learned_potential": {"cubic_cell_side_angstrom": 10.5, "positions_angstrom": {"Al": [[5.131, 8.242, 5.969], [2.015, 1.746, 5.829], [6.34, 5.046, 0.885], [4.429, 8.288, 2.645], [8.536, 2.755, 0.631], [4.113, 5.068, 9.278], [2.565, 6.834, 4.12], [7.946, 9.652, 4.45], [9.416, 0.495, 2.162], [9.957, 0.412, 5.614], [6.245, 6.444, 8.298], [6.229, 2.49, 5.21], [7.634, 1.173, 7.063], [6.198, 9.785, 9.205], [7.665, 8.544, 6.977], [0.05, 8.744, 2.975]], "Hf": [[6.042, 0.668, 2.066], [3.594, 5.046, 6.185], [7.782, 7.955, 1.376], [9.161, 5.481, 3.15], [0.203, 7.441, 6.058], [0.045, 6.505, 9.79], [2.745, 10.028, 4.204], [4.002, 3.119, 3.208], [5.735, 5.729, 3.774], [1.168, 10.032, 0.505], [0.879, 3.406, 1.179], [4.092, 1.489, 10.13], [8.24, 4.94, 6.371]], "O": [[4.652, 5.76, 7.765], [0.123, 4.393, 3.968], [7.834, 6.799, 7.376], [2.161, 6.449, 5.864], [9.322, 8.99, 6.032], [5.212, 6.489, 5.555], [0.947, 2.367, 7.991], [0.253, 2.055, 5.21], [5.687, 5.894, 10.004], [9.7, 10.177, 3.787], [7.133, 2.027, 8.539], [9.729, 9.415, 1.369], [7.343, 9.656, 2.759], [4.116, 9.759, 6.063], [7.472, 10.019, 7.964], [5.285, 4.494, 2.193], [4.421, 2.011, 1.534], [9.434, 3.892, 1.641], [8.038, 1.46, 1.696], [0.278, 7.137, 7.99], [2.979, 10.484, 0.115], [2.247, 3.462, 2.466], [8.096, 0.648, 5.344], [9.537, 2.287, 9.793], [2.281, 2.805, 10.164], [9.411, 6.305, 5.219], [3.788, 8.163, 4.334], [1.327, 10.443, 5.629], [3.046, 5.78, 10.447], [8.858, 7.078, 10.39], [7.03, 4.669, 8.117], [3.098, 1.484, 4.333], [0.505, 4.493, 9.627], [4.979, 3.774, 5.122], [9.305, 7.459, 2.858], [6.781, 8.694, 5.378], [1.079, 7.87, 4.174], [5.91, 0.623, 0.053], [7.53, 5.01, 4.352], [7.132, 3.659, 0.066], [3.246, 1.586, 7.077], [0.337, 1.374, 1.488], [0.89, 5.729, 1.407], [9.46, 1.055, 7.308], [5.79, 8.165, 7.749], [7.566, 5.854, 1.827], [5.872, 7.38, 2.608], [4.735, 0.132, 8.526], [3.028, 7.257, 2.202], [10.086, 4.269, 6.609], [1.584, 9.684, 2.573], [1.392, 7.864, 0.192], [2.727, 4.425, 8.119], [6.609, 8.674, 0.01], [7.624, 3.032, 6.087], [4.449, 9.998, 2.689], [3.558, 5.352, 3.97], [4.926, 3.386, 9.303], [2.052, 3.613, 5.683], [5.912, 1.967, 3.585], [5.8, 1.236, 6.388], [0.387, 0.083, 9.291]], "Si": [[0.43, 3.675, 5.359], [4.455, 0.555, 6.992], [2.197, 6.619, 0.982], [1.605, 3.559, 8.854], [10.261, 1.41, 8.653], [6.56, 3.397, 9.008]]}}, "structure_relaxed_by_dft": {"cubic_cell_side_angstrom": 10.487, "positions_angstrom": {"Al": [[5.125, 8.228, 5.964], [2.013, 1.74, 5.825], [6.326, 5.039, 0.89], [4.424, 8.284, 2.642], [8.521, 2.75, 0.623], [4.102, 5.064, 9.261], [2.563, 6.821, 4.11], [7.944, 9.634, 4.446], [9.399, 0.494, 2.165], [9.944, 0.407, 5.599], [6.238, 6.446, 8.296], [6.238, 2.501, 5.197], [7.624, 1.188, 7.044], [6.2, 9.791, 9.202], [7.655, 8.539, 6.969], [0.049, 8.735, 2.969]], "Hf": [[6.038, 0.681, 2.064], [3.595, 5.041, 6.178], [7.758, 7.945, 1.388], [9.152, 5.476, 3.147], [0.222, 7.439, 6.054], [0.043, 6.49, 9.786], [2.751, 10.015, 4.199], [3.991, 3.115, 3.211], [5.741, 5.711, 3.768], [1.162, 10.017, 0.51], [0.87, 3.399, 1.174], [4.081, 1.486, 10.117], [8.235, 4.94, 6.368]], "O": [[4.658, 5.75, 7.753], [0.124, 4.376, 3.952], [7.828, 6.797, 7.376], [2.166, 6.45, 5.86], [9.3, 8.98, 6.011], [5.205, 6.483, 5.541], [0.946, 2.354, 7.973], [0.255, 2.047, 5.204], [5.674, 5.889, 10.0], [9.696, 10.167, 3.781], [7.116, 2.019, 8.531], [9.71, 9.404, 1.364], [7.339, 9.648, 2.755], [4.115, 9.746, 6.052], [7.459, 10.016, 7.943], [5.267, 4.49, 2.187], [4.417, 2.007, 1.532], [9.414, 3.89, 1.636], [8.028, 1.464, 1.699], [0.28, 7.122, 7.986], [2.982, 10.462, 0.131], [2.245, 3.449, 2.449], [8.081, 0.655, 5.324], [9.522, 2.278, 9.776], [2.278, 2.793, 10.147], [9.412, 6.295, 5.214], [3.78, 8.15, 4.324], [1.325, 10.422, 5.626], [3.021, 5.775, 10.418], [8.838, 7.037, 10.399], [7.025, 4.668, 8.11], [3.101, 1.487, 4.332], [0.496, 4.481, 9.614], [4.987, 3.785, 5.114], [9.286, 7.458, 2.859], [6.768, 8.689, 5.371], [1.075, 7.85, 4.156], [5.91, 0.632, 0.053], [7.53, 4.99, 4.361], [7.118, 3.659, 0.068], [3.241, 1.586, 7.076], [0.333, 1.369, 1.484], [0.884, 5.724, 1.41], [9.445, 1.043, 7.29], [5.779, 8.153, 7.737], [7.54, 5.839, 1.854], [5.869, 7.38, 2.61], [4.737, 0.133, 8.517], [3.032, 7.243, 2.198], [10.084, 4.267, 6.608], [1.586, 9.669, 2.568], [1.384, 7.865, 0.198], [2.724, 4.416, 8.101], [6.599, 8.665, 0.006], [7.625, 3.023, 6.1], [4.452, 9.996, 2.699], [3.551, 5.339, 3.963], [4.91, 3.383, 9.287], [2.055, 3.606, 5.666], [5.913, 1.985, 3.576], [5.791, 1.248, 6.37], [0.387, 0.069, 9.273]], "Si": [[0.432, 3.67, 5.35], [4.454, 0.558, 6.983], [2.191, 6.615, 0.981], [1.599, 3.551, 8.837], [10.247, 1.397, 8.635], [6.548, 3.392, 8.997]]}}, "run_times": ["melt and quench on the learned potential PET-MAD-S 1.6 (with VASP's single points, to correct its pressure), 6 runs (97 to 102 atoms): 4,329 to 8,425 s each on 4 vCPUs (AMD EPYC, Intel Xeon).", "r²SCAN+rVV10 relaxation in VASP, 6 runs (97 to 102 atoms): 252 to 567 s each on 16 vCPUs (AMD EPYC, Intel Xeon).", "r²SCAN response to a field in VASP, 4 runs (97 to 102 atoms): 633 to 1,356 s each on 16 vCPUs (AMD EPYC, Intel Xeon).", "r²SCAN+rVV10 force constants in VASP, 4 runs (97 to 102 atoms): 456 to 920 s each on 16 vCPUs (AMD EPYC, Intel Xeon).", "r²SCAN+rVV10 elastic constants in VASP, 6 runs (97 to 102 atoms): 637 to 1,121 s each on 16 vCPUs (AMD EPYC, Intel Xeon).", "HSE06 levels in VASP, 4 runs (97 to 102 atoms): 117 to 218 s each on 16 vCPUs (AMD EPYC, Intel Xeon).", "r²SCAN optical spectrum in VASP, 4 runs (97 to 102 atoms): 347 to 985 s each on 16 vCPUs (AMD EPYC, Intel Xeon)."]}